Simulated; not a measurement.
{"step": "SiF3CH3* → CH3* + SiF3*", "face": "C49-TiSi₂(021)", "about": "Part of a network of reactions for the thermal atomic layer deposition of TiSi2 on itself. The slab was cut from the crystal at rev-vdW-DF2's lattice (a = 3.537, b = 13.585, c = 3.572 Å), and is 8.6 Å thick, with its lowest 56% of atoms held and Si outermost. In rev-vdW-DF2 it had the lowest surface energy, by only 0.1%, of 34 endings of 9 low-index faces that aren't polar, each in its smallest cell, at chemical potentials midway between those of the film's equilibria with its two neighbouring solids. In rev-vdW-DF2's tests of this slab with Cl, CO and an adatom, a finer k-mesh than the energies' moved an energy of adsorption by up to 0.010 eV (0.7%), a wider cell (where the site was the same) by 0.01 eV (0.8%), and more held layers by 0.04 eV (3.3%), where the percentages are of those energies' mean size. By rev-vdW-DF2's static energies this ending would take up more Si even at the film's Si-poor limit, so a lone fragment here binds to a face that would probably be partly covered. The solid TiSi2 of a cycle's reactions is the usual form, against which this one's static energy is -0.015 eV an atom in rev-vdW-DF2. The film is taken to be this form of the crystal, though it may grow in another, or be amorphous.", "method": "Plane-wave PAW DFT in our DFT code. rev-vdW-DF2 made the structures and vibrations, from starts that learned potentials proposed, and r²SCAN+rVV10, optB88-vdW and RPBE are single points on those structures. optB88-vdW is close kin to rev-vdW-DF2, so their agreement shows little, and RPBE has no dispersion, so it binds large fragments too weakly. A star marks what is adsorbed. Each fragment is alone in its cell on a clean face, where a film that grows is crowded and rough. Energies are electronic, with no zero-point energy unless they say so. The slab is Ti30Si60, with its lowest 50 atoms held, in a cell of 1.36 nm² by 27.5 Å, with a dipole correction. Its k-mesh is 2×2 shifted for structures and 3×3 for energies, which are extrapolated from a Gaussian smearing of 0.2 eV. Each energy had a search for lower electronic states. rev-vdW-DF2's also tested for a magnet, and the other methods have spin only where it found one. Wavenumbers are with the slab held still, so by the reduced mass the stretch of a bond to one of its atoms is too low, by up to about half where that atom is much the lighter. Reactants and products are each at their lowest found, and apart, from runs that aren't among those timed here. For a metal complex that any cycle doses, a whole silane, H2, O2, O3 and N2O, that is only among the forms in which it lands from the gas. Free molecules and solids were relaxed in rev-vdW-DF2 too, in cells and meshes of their own, and each method has one cutoff for them and the slab. Atoms count as bonded within 1.22 times the sum of their covalent radii plus 0.1 Å, and hollows of different stacking aren't told apart.", "search": "The learned potential PET-MAD began 18 scans and 40 guesses with the bonds half made, and refined the lowest, which it also tried at 24 other places. Another learned potential climbed from 32 copies of the lowest tops. DFT tried 3 of the lowest paths, and a lower one may exist. Moves between sites and conformers are taken to be faster than the step. One calculator jumped between all these structures, which is the likely cause of any warning on its trajectory's energy.", "known_errors": ["Against 15 barriers of small molecules on Ru, Rh, Ir and NiAl, derived from measurements (three are those of functionals that match molecular beams, one of them RPBE), the mean absolute error was 0.41 eV (46% of the mean size) in rev-vdW-DF2, 0.50 (55%) in r²SCAN+rVV10, 0.35 (39%) in optB88-vdW and 0.16 (18%) in RPBE. On average rev-vdW-DF2 put the 7 from the gas 0.56 eV (77%) too low, the 5 splittings on the surface 0.29 eV (31%) too low and the 3 recombinations 0.28 eV (22%) too high. In rev-vdW-DF2, 29 differences between them of over 0.2 eV (0.87 on average) were 58% off, and 86% had the right sign. So rev-vdW-DF2 missed our pass mark (0.2 eV and 25%, with differences under 50% off and 85% right in sign). RPBE met it. Trends between faces are barely tested. No measured case had a halogen, a precursor or a large ligand, or was on Mo or a silicide.", "A random 162 steps were searched again on PET-MAD alone, about three times as hard and from another seed. In rev-vdW-DF2 its top was over 0.1 eV lower (about 14% of a typical barrier) in 24, and that much higher in 11. Only 10 of the lower ones were converged saddles that lead to the products, and those were at most 0.5 eV lower.", "As a test of the program alone, VASP made r²SCAN+rVV10 single points on the same structures for 1099 steps of smaller fragments without spin. Its barriers differed from our DFT code's by a mean 0.004 eV (0.6% of their mean size), and by at most 0.03."], "outcome": "The top is a saddle that was converged on DFT's forces, with a negative curvature along its mode. DFT relaxations from its two sides gave the structures before and after it. Those could stop at 0.05 eV/Å, so either may be a shelf and no true minimum.", "top_above_the_reactants_eV": {"rev-vdW-DF2": 1.83, "r²SCAN+rVV10": 1.93, "optB88-vdW": 1.9, "RPBE": 2.31, "range": "0.48 eV, 24% of their mean size (0.10 eV without RPBE)"}, "top_above_the_free_molecule_eV": {"rev-vdW-DF2": 1.55, "r²SCAN+rVV10": 1.63, "optB88-vdW": 1.53, "RPBE": 2.38, "range": "0.85 eV, 48% of their mean size (0.10 eV without RPBE)", "signs": "agree"}, "reaction_energy_eV": {"rev-vdW-DF2": -0.56, "r²SCAN+rVV10": -0.73, "optB88-vdW": -0.49, "RPBE": -0.1, "range": "0.63 eV, 134% of their mean size (0.24 eV without RPBE)", "signs": "agree"}, "rates": {"about": "By transition-state theory, at kT/h over the highest in free energy of the top and the two sides, with no tunnelling, diffusion or count of equivalent paths. Where two fragments meet, a constant is per site, and is to be multiplied by both coverages. The adsorbate's atoms vibrate harmonically on a rigid slab, with imaginary modes and those under 50 cm⁻¹ raised to that, which understates the entropy of what is loosely bound.", "°C": [200, 300, 400], "forward": {"rev-vdW-DF2_zero_point_change_to_the_top_eV": -0.06, "rev-vdW-DF2_prefactor_over_the_top_at_300_°C_per_s": "2.1e+11", "log10_rate_constant_per_s": {"rev-vdW-DF2": [-7.5, -4.2, -1.9], "r²SCAN+rVV10": [-8.6, -5.1, -2.6], "optB88-vdW": [-8.2, -4.8, -2.4], "RPBE": [-12.7, -8.5, -5.5], "range": [5.2, 4.3, 3.6], "range_without_RPBE": [1.1, 0.9, 0.7]}}, "backward": {"rev-vdW-DF2_zero_point_change_to_the_top_eV": -0.03, "rev-vdW-DF2_prefactor_over_the_top_at_300_°C_per_s": "2.6e+12", "log10_rate_constant_per_s": {"rev-vdW-DF2": [-12.8, -8.3, -5.2], "r²SCAN+rVV10": [-15.6, -10.7, -7.2], "optB88-vdW": [-12.8, -8.3, -5.2], "RPBE": [-13.0, -8.5, -5.4], "range": [2.8, 2.4, 2.0], "range_without_RPBE": [2.8, 2.4, 2.0]}}, "from_the_gas": {"about": "Of an ideal gas that is trapped at every collision, and then either leaves or takes this step, on 15 sites a nm².", "collisions_per_site_and_s_at_10_Pa": [8100.0, 7300.0, 6800.0], "log10_chance_per_collision": {"rev-vdW-DF2": [-20.5, -17.5, -15.4], "r²SCAN+rVV10": [-21.4, -18.2, -16.0], "optB88-vdW": [-20.4, -17.4, -15.3], "RPBE": [-29.4, -24.9, -21.6], "range": [9.0, 7.5, 6.3], "range_without_RPBE": [1.0, 0.8, 0.7]}}}, "in_rev-vdW-DF2": {"apart": {"SiF3CH3*": "no bond to the slab", "CH3*": "C to 1 Si; H to 1 Ti", "SiF3*": "Si to 1 Si"}, "along_the_path": {"before": {"eV_against_the_top_on_the_structures_mesh": -1.79, "parting_C1–Si5_Å": 1.83, "bonded": "no bond to the slab"}, "top": {"eV_against_the_top_on_the_structures_mesh": 0.0, "parting_C1–Si5_Å": 2.33, "bonded": "C to 1 Ti; Si to 1 Si"}, "after": {"eV_against_the_top_on_the_structures_mesh": -0.48, "parting_C1–Si5_Å": 3.08, "bonded": "C to 1 Ti; Si to 1 Si"}}, "at_the_top": {"bonds_to_the_slab_Å": {"C1–Ti(s)": [2.37], "Si5–Si(s)": [2.44]}, "own_bonds_Å": {"C1–H2": 1.09, "C1–H3": 1.09, "C1–H4": 1.09, "C1–Si5": 2.33, "Si5–F6": 1.65, "Si5–F7": 1.61, "Si5–F8": 1.61}, "bader_charge_e": -0.46, "bader_charges_e": {"C1": -0.54, "H2": 0.04, "H3": 0.04, "H4": 0.04, "Si5": 2.52, "F6": -0.86, "F7": -0.85, "F8": -0.85}, "work_function_eV": {"clean": 4.95, "with_it": 5.53}, "d_band_centre_of_the_bonded_atoms_when_clean_eV": 1.01, "largest_move_of_a_slab_atom_Å": 0.37, "wavenumbers_cm-1": "511i 29 48 72 100 135 182 238 268 326 354 419 432 506 706 728 790 800 896 1239 1371 2946 3115 3156", "structure_Å": "C1 0.00 0.00 1.43; H2 -0.99 0.34 1.13; H3 0.49 0.57 2.22; H4 0.47 -0.94 1.14; Si5 -1.46 -1.65 2.16; F6 -2.55 -2.88 2.32; F7 -2.27 -0.55 3.01; F8 -0.27 -2.32 3.01; Ti(s) 0.37 0.42 -0.87; Si(s) -1.57 -1.81 -0.27"}}, "notes": ["SiF3CH3* is taken as it lands from the gas, with no full bond from its Si to the slab. A form with one may be much lower, and may be the one in which it lands on another face."], "run_times": ["a search for a fragment's poses with the learned potential PET-MAD (98 atoms): 675 s on 16 vCPUs (AMD EPYC).", "a search for a step's saddles with the learned potential PET-MAD (98 atoms): 3,177 s on 16 vCPUs (Intel Xeon).", "rev-vdW-DF2 search for a saddle and its ends in our DFT code, with the learned potential PET-MAD choosing the steps, 2 runs (98 atoms): 1,292 to 1,754 s each on 16 vCPUs (Intel Xeon).", "rev-vdW-DF2 relaxation of a slab in our DFT code (90 atoms): 52 s on 16 vCPUs (Intel Xeon).", "rev-vdW-DF2 single point on a slab in our DFT code, with a search for lower electronic states, 3 runs (90 to 98 atoms): 22 to 345 s each on 16 vCPUs (AMD EPYC).", "r²SCAN+rVV10 single point on a slab in our DFT code, with a search for lower electronic states, 2 runs (90 to 98 atoms): 124 to 371 s each on 16 vCPUs (AMD EPYC, Intel Xeon).", "optB88-vdW single point on a slab in our DFT code, with a search for lower electronic states, 2 runs (90 to 98 atoms): 68 to 78 s each on 16 vCPUs (AMD EPYC, Intel Xeon).", "RPBE single point on a slab in our DFT code, with a search for lower electronic states, 2 runs (90 to 98 atoms): 38 to 57 s each on 16 vCPUs (AMD EPYC).", "searches for saddles and their ends with a learned potential, and not DFT (98 atoms): 24 s on one shared H100.", "rev-vdW-DF2 force constants of an adsorbate by finite differences in our DFT code, 2 runs (98 atoms): 553 to 794 s each on 16 vCPUs (AMD EPYC, Intel Xeon)."]}